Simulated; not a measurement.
{"formula": "LaAuZn3", "space_group": "I4mm", "property": "Bader charges", "method": {"name": "r²SCAN, with Bader's analysis of the density", "program": "our DFT code", "known_error": "In our tests on over 100 crystals, our DFT code's and VASP's mean charges of an element differed by 0.01 e in the median, and by about 0.3 e at most, in perchlorates, where our DFT code's match a calculation with all the electrons."}, "notes": ["Sites are numbered by element in the order of the structure's list, and are given only where an element's atoms differ by 0.05 e or more.", "A Bader charge is not an oxidation state: in a salt it's usually smaller, and in an alloy it also counts how the atoms share the space.", "Our own script averages the atoms' charges, and gives any maximum of the density on a bond between two like atoms of a non-metal or metalloid to those atoms.", "Electrons between the atoms, as in an electride, count as an atom's unless the density has a maximum there.", "The values leave out spin–orbit coupling."], "values": {"mean_charges_e": {"La": 1.62, "Au": -1.24, "Zn": -0.13}, "charges_of_unlike_sites_e": {"Zn1": -0.32, "Zn2": -0.03}, "mean_basin_volumes_Å3": {"La": 22.7, "Au": 26.4, "Zn": 17.1}}, "structure": {"cell": {"a": 4.308, "c": 10.811}, "sites": [["La", "2a", 0, 0, 0], ["Au", "2a", 0, 0, 0.3838], ["Zn", "2a", 0, 0, 0.6217], ["Zn", "4b", 0, 0.5, 0.2442]], "relaxed_in": "r²SCAN", "starting_structure": "a calculated one from the Alexandria database"}, "ground_state": {"method": "r²SCAN", "program": "our DFT code", "energy_above_hull_meV_per_atom": 19, "magnetic_order": "none"}, "run_times": {"this_property": ["Our DFT code, r²SCAN single point with Bader charges (5 atoms, 864 k-points): 19 s on 4 vCPUs (AMD EPYC)."]}}